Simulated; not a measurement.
{"formula": "SrSnBr4", "space_group": "C2/m", "property": "refractive index and optical absorption", "method": {"name": "r²SCAN+rVV10 by independent particles, moved to HSE06's gap, without excitons, local fields, phonons or spin–orbit coupling", "program": "dft", "known_error": "In our tests on 54 crystals with direct gaps over 1.2 eV, it missed the refractive index measured below the gap by 3% on average, while Abbe numbers were about a quarter too high, and absorption near the edge was often only half the measured."}, "notes": ["Local fields would lower the index and the absorption most for light polarised perpendicular to its layers. In our tests on four layered semiconductors, that index less the one within the layers was 0.2 to 0.6 too high, so a large birefringence may be half the real one, and a small one many times too small or of the wrong sign.", "The onsets share the error of HSE06's gap. In our tests on 31 oxides and halides of Zn, Cd, Ga, In, Ge, Sn or Sb, HSE06's gap was nearly always narrower than the measured one, by 0.55 eV on average.", "Coordinates of k are in the reciprocal axes of the conventional cell.", "The remaining notes are on the crystal's structure and ground state.", "The gap of a halide in r²SCAN+rVV10 is typically 25 to 35% too narrow, by our tests."], "caution": "Some of these results are doubtful; see the notes after them.", "values": {"refractive_index_at_long_wavelengths": 2.03, "electronic_permittivity": 4.11, "refractive_index_at_589_nm": 2.12, "refractive_index_at_589_nm_by_polarisation": {"nearly perpendicular to the bc plane": 2.06, "at 3° from c": 2.15, "along b": 2.15}, "birefringence_at_long_wavelengths": 0.087, "birefringence_at_589_nm": 0.098, "abbe_number": 15, "onset_of_direct_absorption_at_1_per_μm_eV": 3.4, "onset_above_band_gap_eV": 0.23, "onset_of_direct_absorption_at_10_per_μm_eV": 4.12, "direct_absorption_at_589_nm_per_μm": 0, "efficiency_of_an_ideal_solar_cell_0.5_μm_thick_by_direct_absorption_percent": 1.6}, "structure": {"cell": {"a": 14.564, "b": 4.429, "c": 7.697, "beta": 121.79}, "sites": [["Sr", "2a", 0, 0, 0], ["Sn", "2d", 0, 0.5, 0.5], ["Br", "4i", 0.1298, 0, 0.7919], ["Br", "4i", 0.3713, 0, 0.6989]], "relaxed_in": "r²SCAN+rVV10", "starting_structure": "a calculated one, made by putting other elements into a structure from the Materials Project or the Crystallography Open Database and relaxing it with the learned potential PET-OMat"}, "ground_state": {"method": "r²SCAN+rVV10", "program": "dft", "energy_above_hull_meV_per_atom": 56, "magnetic_order": "none"}, "notes_on_the_results": {"notes": ["Every transition is moved up by 0.50 eV, which makes the least direct gap 3.36 eV, as in HSE06. The band gap in HSE06 is 3.17 eV, and without phonons nothing is absorbed between the two.", "The transition across r²SCAN+rVV10's least direct gap, at the zone-boundary point k = (0, 0, 0.5), is allowed: its Kane energy 2|p|²/m is 1.45 eV, as a mean over polarisations.", "Some polarisation reaches 1 per μm at 3.36 eV, and at 3.84 eV all of them do, a spread of 0.47 eV. The first polarisation lies perpendicular to the ab plane and the last at 24° from a, 69° apart.", "Up to 10 eV, the mean ε₂, smoothed by 0.1 eV, has peaks of 6.9 at 4.8 eV, 6.7 at 6.2 eV, 3.0 at 7.7 eV and 4.5 at 9.7 eV.", "Sunlight (AM1.5G) offers 1.1 mA/cm² above the band gap of 3.17 eV, of which a film 500 nm thick on a mirror, with no reflection at its front, absorbs 0.6 by direct transitions. With only the radiative loss of a perfect absorber with that gap, a film's efficiency would be 1.6%.", "Spin–orbit coupling, which is left out, narrows the least direct gap by 0.07 eV, and may move the onsets by as much."]}, "run_times": {"this_property": ["HSE06 single point with band energies (6 atoms, 45 k-points, bands at 7 k-points): 21 s on 16 vCPUs (Intel Xeon).", "r²SCAN+rVV10 single point with independent-particle optics (6 atoms, 96 k-points, 48-point k-mesh for the optics, 68 bands, k·p interpolation between the k-points): 78 s on 4 vCPUs (Intel Xeon).", "r²SCAN+rVV10 single point with independent-particle optics (6 atoms, 96 k-points, 1 k-point for the optics, 21 empty bands): 31 s on 4 vCPUs (Intel Xeon).", "Together these used 13 vCPU-minutes."]}}